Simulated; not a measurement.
{"film": "amorphous InGaZnO₄", "defect": "one added H", "series": "Added H atoms in amorphous InGaZnO₄, from site to site", "method": "Plane-wave PAW DFT in our DFT code, at the one k-point (¼, ¼, ¼) and at the film's own fixed lattice. r²SCAN found the structures, with the middle of a smooth cutoff at 330 eV in the searches and then at 540 eV. HSE06, DD-PBE0 and HISS are single points at those structures, at 510 eV. DD-PBE0 has 1/ε∞ = 0.276 of exact exchange, by the film's calculated ε∞, and HISS is a double range-separated hybrid. An even number of electrons was relaxed without spin, and then tested for a lower magnetic state in r²SCAN, but in the hybrids only at saddles with a narrow gap. \"HSE06, relaxed\" is no single point, but has each structure converged again in HSE06. At each charge DFT relaxed starting structures about the site, and for a full shell that stayed there a learned potential proposed more. The lowest form at the site was taken, which needn't be the lowest in the cell. Where hops were searched, it then settled, step by step, into any lower minimum that it reaches with its electrons kept, either over less than 0.2 eV or, if that minimum is no hop away, by a way no higher than its lowest hop. Values are for the settled form unless they say otherwise. H was searched throughout one sphere, of radius 3.5 Å about an O, so its forms lie at different places. At +1 it's a hydroxyl. At −1 it was searched as H⁻ on metal, and separately as a hydroxyl beside two electrons that metals trap within 4.2 Å of the H, and a level takes the lower of those in each method unless it says otherwise. That second search mostly began by drawing two metals together as the O between them made way. It had no learned potential, hops or settling, so how fast its form arises is unknown, and charge 0 wasn't started from it. A hop moves an O or H by over 1.5 Å to another site, or changes what an H is bonded to. It keeps any trapped electrons at every minimum and saddle on its way, and in r²SCAN has a barrier back of at least 0.15 eV. Its barrier is r²SCAN's highest saddle over the start, with no zero-point energy or correction for images. Where it has several, those within 0.1 eV of that one were tested too, and some lower ones, as where its prefactor is large. Its rate adds the waiting time over any of them that lengthens the wait by a quarter or more in some method. An untested one may still be the slowest. A rate is along that one way, and counts no time in any minimum but the start. A hop's end may fall further. A single hop may be undone, so these aren't the activation energies of diffusion. Climbing-image nudged elastic bands (NEBs) ran towards the likeliest neighbouring minima. A saddle was sought at each hump, and any that converged was relaxed down both sides, until saddles, or NEBs with no hump, joined the two ends, or a few rounds had run. The lowest hops found are given, with each sort of end in turn. Rates are from harmonic transition-state theory with quantum modes and no thermal expansion, times Skodje and Truhlar's tunnelling factor for a parabolic barrier. A prefactor is one saddle's rate divided by exp(−barrier/kT), so it includes the zero-point energy, which the barrier leaves out. Every method's rate has r²SCAN's prefactor, in which any other mode within 15 cm⁻¹ of zero counts as 15. The modes are the whole cell's, at the lower cutoff. Structures and charges are r²SCAN's. In, Ga and Zn count as bonded to O within 2.65, 2.35 and 2.5 Å, and to H within 2.45, 2.2 and 2.25. A bond to O is broken or made if it passes that by 0.15 Å on both sides. Coordinates are in Å from the O, the vacant site, the H or the middle of two H.", "film's_making": "The film is modelled by 8 cubic, periodic and stoichiometric cells of 168 atoms, with no surface and no hydrogen of their own. A learned potential cooled each from a melt, at 10 K/ps from 1,900 to 700 K, at no pressure. r²SCAN relaxed the cells to zero pressure, though a cube keeps a shear stress of about 1 GPa, and aged them: it put a vacancy (neutral, and +2) or a proton at each O, or a hydride beside each metal atom, relaxed, undid that and relaxed again, and kept any form that was over 0.04 eV lower with no O–O or metal–metal bond. A wider search can still find lower ones. A sputtered or ALD film isn't made so, and its structure may differ.", "known_errors": "At 34 sites r²SCAN's search was repeated with twice the effort and another seed. Of their 50 lowest barriers, 37 stayed within 0.05 eV. The rest moved by a median of 24%, and three several-fold, mostly as the defect began in another form. At the full cutoff and with opposite finite differences, 12 hops' r²SCAN prefactors moved by 0.08 of a decade (root mean square; 20%), but the harmonic approximation itself wasn't tested. Converged again in cells eight times as large, in r²SCAN at the lower cutoff, 61 barriers moved by 0.10 eV (root mean square; 12% of their mean), and most where the defect rearranges the film widely. Nine more had saddles whose filled level lay over r²SCAN's conduction edge or within 0.3 eV of it, and at least four of those ionised. Even with their electrons kept at the defect, the nine fell by 25% on average (17% in HSE06 at those structures), and two by over 75%. At the same structures, 31 r²SCAN barriers differed in VASP by 0.05 eV (root mean square; 6%). Against the RPA at the same structures, 36 barriers of defects with H were on average 12% lower in r²SCAN, and 7 to 8% in HSE06 and DD-PBE0, while HISS's scattered by 12%. For 24 of bare vacancies, the root mean square difference was 5% in HSE06 and DD-PBE0, 10% in r²SCAN and 14% in HISS. ", "lab_check": "We found no measurement of single hops in a film, or of H⁻'s, so only H⁺'s long-range diffusion was tested. For H⁺ in crystalline In₂O₃, HSE06's diffusivity at 450 °C was 6 times the measured one, within our bar of 30 times, but its activation energy was 44% (0.21 eV) too high, which misses our bar of 25%. In amorphous InGaZnO₄, HSE06's diffusivity (a geometric mean of eight cells) was off from four measured ones by a factor of 12 (from the logarithms' root mean square), within the bar of 30, being about 12 times too low at 100 °C and 19 times too high at 400. Its activation energy was 54% (0.44 eV) over the slope through those four, which misses the bar of 25%, and the other methods' were 46 to 68% over. The search was widened after the first comparison, in which HSE06 had a factor of 14 and 61%. The four are from one study, by way of a later paper's figure, of films rich in H whose ratio we took to be 1:1:1, and don't lie on one line: deuterium's slope up to 200 °C is 0.89 eV, and H's from 300 °C is 1.29. In crystalline ZnO, where we set no bar as measured slopes disagree, HSE06's diffusivity at 300 °C was about 85 times two measured ones, which traps may lower. Models of films' anneals and transistors' drift that were built on like calculations have missed their tests against measurements.", "cell": {"atoms": "In24 Ga24 Zn24 O96", "side_Å": 12.84, "film's_density_g/cm³": 5.84}, "site": "cell 5, site 96, an O that was chosen at random, apart from its cell's others", "charges": [{"charge": "+1", "start": {"hydrogen_is": "a hydroxyl", "hydrogen": [{"nearest_O_Å": 0.978, "next_O_Å": 1.76, "between_those_O_Å": 2.72, "nearest_O's_metals": "In at 2.05 Å (6 O), In at 2.12 Å (6 O)", "Bader_charge_e": 0.61}]}, "search": "19 relaxations at neighbouring places, 28 NEBs and 32 saddles", "hops": [{"hop": "the proton moves to another O", "saddles_on_the_way": 3, "at_the_highest": "a rearrangement on the way", "H_moves_Å": [1.81], "film's_change": {"furthest_move": "Ga by 0.88 Å", "move_over_0.5_Å": "2 Ga and 4 O", "bonds_broken": "3 In–O and 2 Ga–O", "bonds_made": "2 Ga–O and 1 Zn–O"}, "saddle": {"its_unstable_mode_moves_most": "O", "hydrogen": [{"nearest_O_Å": 0.972, "next_O_Å": 2.34, "between_those_O_Å": 2.83, "nearest_O's_metals": "Ga at 2.05 Å (4 O), In at 2.16 Å (5 O), In at 2.26 Å (6 O)", "Bader_charge_e": 0.59}], "moving_O's_metals": "Ga at 1.77 Å (4 O), Zn at 1.89 Å (4 O)", "atoms_within_3.5_Å_of_the_moving_O_xyz": "O 0.00 0.00 0.00; Ga 1.19 0.65 1.14; Zn -1.50 -0.03 -1.15; Ga 1.76 -1.65 -0.94; O -1.33 1.92 -1.66; O 1.75 -2.15 0.86; O 2.52 -0.11 -1.61; O 0.33 2.40 1.77; O 0.43 -2.23 -2.04; In -0.86 2.95 0.05; O -3.08 -0.17 0.40; Ga -2.42 -1.67 1.18; O 2.69 1.58 0.59; O 1.40 0.11 2.85; O -1.17 -1.62 2.50; H -0.34 2.21 2.45; O -2.05 -2.78 -0.25", "imaginary_wavenumber_cm⁻¹": 113}, "end": {"hydrogen_is": "a hydroxyl", "hydrogen": [{"nearest_O_Å": 0.999, "next_O_Å": 1.59, "between_those_O_Å": 2.48, "nearest_O's_metals": "Ga at 1.84 Å (4 O), In at 2.32 Å (6 O)", "Bader_charge_e": 0.61}]}, "end_over_the_start_eV": {"r²SCAN": 0.46, "HSE06": 0.37, "DD-PBE0": 0.37, "HISS": 0.32, "HSE06, relaxed": 0.36}, "barrier_eV": {"r²SCAN": 0.85, "HSE06": 0.87, "DD-PBE0": 0.88, "HISS": 0.92, "HSE06, relaxed": 0.87}, "barrier's_range_across_methods": {"eV": 0.07, "percent_of_their_mean": 8}, "zero-point_change_eV": -0.02, "rates": {"100 °C": {"prefactor_THz": 53.0, "log10_of_the_rate_per_second": {"r²SCAN": 2.2, "HSE06": 1.9, "DD-PBE0": 1.8, "HISS": 1.3, "HSE06, relaxed": 2.0}, "range_in_decades": 0.9, "H's_rate_over_D's": 0.9}, "250 °C": {"prefactor_THz": 55.0, "log10_of_the_rate_per_second": {"r²SCAN": 5.5, "HSE06": 5.3, "DD-PBE0": 5.2, "HISS": 4.9, "HSE06, relaxed": 5.4}, "range_in_decades": 0.7, "H's_rate_over_D's": 0.9}, "400 °C": {"prefactor_THz": 57.0, "log10_of_the_rate_per_second": {"r²SCAN": 7.4, "HSE06": 7.2, "DD-PBE0": 7.1, "HISS": 6.9, "HSE06, relaxed": 7.2}, "range_in_decades": 0.5, "H's_rate_over_D's": 1.0}}}, {"hop": "the proton moves to another O", "saddles_on_the_way": 2, "at_the_highest": "a rearrangement on the way", "H_moves_Å": [1.51], "film's_change": {"furthest_move": "Ga by 0.87 Å", "move_over_0.5_Å": "2 Ga, 3 O and 1 In", "bonds_broken": "2 In–O and 2 Ga–O", "bonds_made": "2 Ga–O and 1 Zn–O"}, "saddle": {"its_unstable_mode_moves_most": "O", "hydrogen": [{"nearest_O_Å": 0.994, "next_O_Å": 1.85, "between_those_O_Å": 2.83, "nearest_O's_metals": "Ga at 1.93 Å (4 O), Zn at 2.08 Å (4 O), In at 2.19 Å (5 O)", "Bader_charge_e": 0.62}], "moving_O's_metals": "Ga at 1.76 Å (4 O), Zn at 1.87 Å (4 O)", "atoms_within_3.5_Å_of_the_moving_O_xyz": "O 0.00 0.00 0.00; Ga 1.42 0.64 0.83; Zn -1.22 -0.19 -1.41; In -0.54 2.64 -0.06; O -0.91 1.78 -1.93; O 0.69 2.22 1.56; O -2.86 -0.45 0.14; Ga -2.08 -1.89 0.92; O -0.83 -1.86 2.25; O 1.81 -0.03 2.60; O 2.04 -2.40 0.61; Ga 2.19 -2.01 -1.22; O 3.03 1.31 0.31; Zn -0.10 -0.43 3.31; O 2.78 -0.37 -1.82; O 0.79 -2.51 -2.28; O -2.26 2.41 1.12", "imaginary_wavenumber_cm⁻¹": 51}, "end": {"hydrogen_is": "a hydroxyl", "hydrogen": [{"nearest_O_Å": 0.995, "next_O_Å": 1.82, "between_those_O_Å": 2.8, "nearest_O's_metals": "Ga at 1.94 Å (4 O), Zn at 2.09 Å (4 O), In at 2.21 Å (5 O)", "Bader_charge_e": 0.61}]}, "end_over_the_start_eV": {"r²SCAN": 0.7, "HSE06": 0.69, "DD-PBE0": 0.71, "HISS": 0.75, "HSE06, relaxed": 0.68}, "barrier_eV": {"r²SCAN": 0.95, "HSE06": 0.98, "DD-PBE0": 1.0, "HISS": 1.08}, "barrier's_range_across_methods": {"eV": 0.13, "percent_of_their_mean": 13}, "zero-point_change_eV": -0.03, "rates": {"100 °C": {"prefactor_THz": 38.0, "log10_of_the_rate_per_second": {"r²SCAN": 0.7, "HSE06": 0.3, "DD-PBE0": 0.1, "HISS": -1.0}, "range_in_decades": 1.7, "H's_rate_over_D's": 1.0}, "250 °C": {"prefactor_THz": 36.0, "log10_of_the_rate_per_second": {"r²SCAN": 4.4, "HSE06": 4.1, "DD-PBE0": 3.9, "HISS": 3.1}, "range_in_decades": 1.2, "H's_rate_over_D's": 1.0}, "400 °C": {"prefactor_THz": 35.0, "log10_of_the_rate_per_second": {"r²SCAN": 6.4, "HSE06": 6.2, "DD-PBE0": 6.0, "HISS": 5.4}, "range_in_decades": 1.0, "H's_rate_over_D's": 1.0}}, "notes": ["At the saddle, a run in relaxed HSE06 failed."]}, {"hop": "the proton moves to another O", "saddles_on_the_way": 2, "H_moves_Å": [2.95], "film's_change": {"furthest_move": "Ga by 0.55 Å", "move_over_0.5_Å": "1 Ga", "bonds_made": "1 Ga–O"}, "saddle": {"its_unstable_mode_moves_most": "H", "hydrogen": [{"nearest_O_Å": 1.16, "next_O_Å": 1.28, "between_those_O_Å": 2.42, "nearest_O's_metals": "Ga at 1.86 Å (4 O), Zn at 2.03 Å (4 O)", "Bader_charge_e": 0.6}], "atoms_within_3.5_Å_of_the_moving_H_xyz": "H 0.00 0.00 0.00; O -0.12 -0.87 -0.76; O 0.31 1.11 0.56; Ga 1.63 -1.30 -0.31; In -0.70 1.71 -1.12; O 1.72 -1.33 1.52; Zn -0.11 -1.49 2.19; O -2.50 1.36 -0.05; Zn -1.45 -1.18 -2.25; O 2.85 0.06 -0.75; O -1.10 0.66 -2.89; O -1.49 -0.33 2.89; In 1.43 2.52 1.61; O 1.17 2.40 -1.97; O -0.92 -3.00 1.19; O -2.95 -1.55 -0.86", "imaginary_wavenumber_cm⁻¹": 853}, "end": {"hydrogen_is": "a hydroxyl", "hydrogen": [{"nearest_O_Å": 0.986, "next_O_Å": 1.76, "between_those_O_Å": 2.75, "nearest_O's_metals": "Ga at 1.97 Å (5 O), Zn at 2.01 Å (4 O), In at 2.52 Å (6 O)", "Bader_charge_e": 0.59}]}, "end_over_the_start_eV": {"r²SCAN": 0.59, "HSE06": 0.6, "DD-PBE0": 0.61, "HISS": 0.67, "HSE06, relaxed": 0.6}, "barrier_eV": {"r²SCAN": 1.21, "HSE06": 1.18, "DD-PBE0": 1.2, "HISS": 1.3, "HSE06, relaxed": 1.18}, "barrier's_range_across_methods": {"eV": 0.12, "percent_of_their_mean": 10}, "zero-point_change_eV": -0.13, "rates": {"100 °C": {"prefactor_THz": 630.0, "log10_of_the_rate_per_second": {"r²SCAN": -1.5, "HSE06": -1.2, "DD-PBE0": -1.4, "HISS": -2.8, "HSE06, relaxed": -1.2}, "range_in_decades": 1.6, "H's_rate_over_D's": 4.3}, "250 °C": {"prefactor_THz": 190.0, "log10_of_the_rate_per_second": {"r²SCAN": 2.6, "HSE06": 2.9, "DD-PBE0": 2.7, "HISS": 1.7, "HSE06, relaxed": 2.9}, "range_in_decades": 1.1, "H's_rate_over_D's": 2.8}, "400 °C": {"prefactor_THz": 100.0, "log10_of_the_rate_per_second": {"r²SCAN": 5.0, "HSE06": 5.1, "DD-PBE0": 5.0, "HISS": 4.3, "HSE06, relaxed": 5.2}, "range_in_decades": 0.9, "H's_rate_over_D's": 2.3}}}]}, {"charge": "−1", "start": {"hydrogen_is": "H on metal", "hydrogen": [{"nearest_O_Å": 2.628, "its_metals": "Zn at 1.79 Å (4 O), In at 1.97 Å (4 O)", "Bader_charge_e": -0.48}]}, "search": "22 relaxations at neighbouring places, 19 NEBs and 26 saddles", "ionising": "It can give electrons to the conduction band, as it becomes a hydroxyl. In r²SCAN the lowest such way found has its top 0.93 eV over the start. That is only an upper bound, and has no rate, since the band lies well over its true edge at this k-point.", "hops": [{"hop": "H moves among the metals", "saddles_on_the_way": 2, "H_moves_Å": [3.36], "film's_change": {"furthest_move": "O by 1.68 Å", "move_over_0.5_Å": "3 O, 1 In and 1 Zn", "bonds_broken": "5 In–O and 1 Zn–O", "bonds_made": "5 In–O and 1 Zn–O"}, "saddle": {"its_unstable_mode_moves_most": "H", "hydrogen": [{"nearest_O_Å": 2.511, "its_metals": "Zn at 1.67 Å (4 O), In at 1.97 Å (5 O)", "Bader_charge_e": -0.47}], "atoms_within_3.5_Å_of_the_moving_H_xyz": "H 0.00 0.00 0.00; Zn -0.94 -0.17 -1.37; In -0.51 1.48 1.19; O 0.45 -1.36 -2.07; O -2.25 1.11 -0.24; O 0.15 0.12 2.61; In 2.26 -0.98 -1.04; O 1.81 -1.85 0.96; O -0.20 2.75 -0.41; O 2.59 0.96 -0.34; Ga 0.81 -1.59 2.44; In 1.80 2.77 -0.85", "imaginary_wavenumber_cm⁻¹": 46}, "end": {"hydrogen_is": "H on metal", "hydrogen": [{"nearest_O_Å": 2.523, "its_metals": "Zn at 1.71 Å (4 O), In at 1.94 Å (4 O)", "Bader_charge_e": -0.48}]}, "end_over_the_start_eV": {"r²SCAN": 0.05, "HSE06": 0.13, "DD-PBE0": 0.15, "HISS": 0.27, "HSE06, relaxed": 0.14}, "barrier_eV": {"r²SCAN": 0.39, "HSE06": 0.46, "DD-PBE0": 0.46, "HISS": 0.52, "HSE06, relaxed": 0.48}, "barrier's_range_across_methods": {"eV": 0.13, "percent_of_their_mean": 29}, "zero-point_change_eV": -0.01, "other_saddles_that_slow_it": [{"over_r²SCAN's_highest_eV": {"r²SCAN": -0.08, "HSE06": -0.04, "DD-PBE0": -0.03, "HISS": 0.02}, "imaginary_wavenumber_cm⁻¹": 55, "zero-point_change_eV": -0.04, "prefactor_THz": {"100 °C": 19.0, "250 °C": 17.0, "400 °C": 16.0}}], "rates": {"100 °C": {"prefactor_THz": 2.9, "log10_of_the_rate_per_second": {"r²SCAN": 7.2, "HSE06": 6.3, "DD-PBE0": 6.2, "HISS": 5.3, "HSE06, relaxed": 6.0}, "range_in_decades": 1.9, "H's_rate_over_D's": 0.9}, "250 °C": {"prefactor_THz": 3.1, "log10_of_the_rate_per_second": {"r²SCAN": 8.7, "HSE06": 8.1, "DD-PBE0": 8.0, "HISS": 7.3, "HSE06, relaxed": 7.9}, "range_in_decades": 1.4, "H's_rate_over_D's": 0.9}, "400 °C": {"prefactor_THz": 3.2, "log10_of_the_rate_per_second": {"r²SCAN": 9.6, "HSE06": 9.0, "DD-PBE0": 9.0, "HISS": 8.5, "HSE06, relaxed": 8.9}, "range_in_decades": 1.1, "H's_rate_over_D's": 1.0}}, "notes": ["Its rates, and H's over D's (in r²SCAN), count the other saddle given too, while the barrier and the prefactor beside them are those of r²SCAN's highest alone. A height over it is from single points at both saddles, as the search left them, with spin tested only at a narrow gap. Relaxed HSE06 takes HSE06's."]}, {"hop": "H moves among the metals", "saddles_on_the_way": 1, "H_moves_Å": [3.19], "film's_change": {"furthest_move": "O by 1.03 Å", "move_over_0.5_Å": "3 O and 1 Zn", "bonds_broken": "1 Zn–O", "bonds_made": "1 Zn–O"}, "saddle": {"its_unstable_mode_moves_most": "H", "hydrogen": [{"nearest_O_Å": 2.147, "its_metals": "In at 1.80 Å (4 O), In at 2.44 Å (5 O)", "Bader_charge_e": -0.42}], "atoms_within_3.5_Å_of_the_moving_H_xyz": "H 0.00 0.00 0.00; In -0.99 -1.50 0.06; O 1.96 0.83 0.24; O -2.35 0.13 -0.06; In 0.19 1.22 2.11; Ga 2.33 -0.98 0.26; O 0.99 -2.30 0.41; In 0.83 2.27 -0.84; O -0.47 2.68 0.75; O -0.85 1.62 -2.27; O -0.72 -0.39 2.89; Ga -2.49 0.98 -1.63; O -1.73 -2.17 -1.95", "imaginary_wavenumber_cm⁻¹": 338}, "end": {"hydrogen_is": "H on metal", "hydrogen": [{"nearest_O_Å": 2.537, "its_metals": "In at 1.90 Å (4 O), In at 1.94 Å (5 O)", "Bader_charge_e": -0.45}]}, "end_over_the_start_eV": {"r²SCAN": 0.12, "HSE06": 0.14, "DD-PBE0": 0.14, "HISS": 0.15, "HSE06, relaxed": 0.16}, "barrier_eV": {"r²SCAN": 0.64, "HSE06": 0.63, "DD-PBE0": 0.62, "HISS": 0.64, "HSE06, relaxed": 0.64}, "barrier's_range_across_methods": {"eV": 0.02, "percent_of_their_mean": 3}, "zero-point_change_eV": -0.01, "rates": {"100 °C": {"prefactor_THz": 11.0, "log10_of_the_rate_per_second": {"r²SCAN": 4.3, "HSE06": 4.6, "DD-PBE0": 4.6, "HISS": 4.4, "HSE06, relaxed": 4.4}, "range_in_decades": 0.3, "H's_rate_over_D's": 1.3}, "250 °C": {"prefactor_THz": 11.0, "log10_of_the_rate_per_second": {"r²SCAN": 6.8, "HSE06": 7.0, "DD-PBE0": 7.1, "HISS": 6.9, "HSE06, relaxed": 6.9}, "range_in_decades": 0.2, "H's_rate_over_D's": 1.3}, "400 °C": {"prefactor_THz": 12.0, "log10_of_the_rate_per_second": {"r²SCAN": 8.2, "HSE06": 8.4, "DD-PBE0": 8.4, "HISS": 8.3, "HSE06, relaxed": 8.3}, "range_in_decades": 0.2, "H's_rate_over_D's": 1.3}}}]}], "note_on_the_runs": "A run of rough relaxations has up to four, with the time of all and the steps of the longest.", "run_times": ["rough r²SCAN relaxations of a search, in our DFT code, 6 runs (169 atoms): 294 to 510 s each on 4 vCPUs (AMD EPYC, Intel Xeon).", "rough r²SCAN bands, with their saddles and descents, in our DFT code, 47 runs (169 atoms): 99 to 2,514 s each on 8 vCPUs (AMD EPYC, Intel Xeon).", "r²SCAN saddle search and single point, in our DFT code, 6 runs (169 atoms): 268 to 393 s each on 8 vCPUs (AMD EPYC).", "single points in HSE06, DD-PBE0, HISS, with the search for lower states, in our DFT code, 6 runs (169 atoms): 39 to 67 s each on one H100.", "HSE06 saddle search and single point, in our DFT code, 2 runs (169 atoms): 27 to 41 s each on one H100.", "r²SCAN relaxation and single point, in our DFT code, 5 runs (169 atoms): 218 to 312 s each on 8 vCPUs (AMD EPYC).", "HSE06 relaxation and single point, in our DFT code, 3 runs (169 atoms): 21 to 24 s each on one H100.", "the whole cell's rough r²SCAN force constants, by finite differences, in our DFT code, 6 runs (169 atoms): 176 to 237 s each on one H100.", "rough r²SCAN relaxations of a search, in our DFT code, 5 runs (169 atoms): 304 to 516 s each on 8 vCPUs (AMD EPYC, Intel Xeon).", "single points in HSE06, DD-PBE0, HISS, with the search for lower states, in our DFT code, 4 runs (169 atoms): 37 to 52 s each on one H200.", "HSE06 saddle search and single point, in our DFT code, 2 runs (169 atoms): 25 to 28 s each on one H200.", "HSE06 relaxation and single point, in our DFT code, 2 runs (169 atoms): 21 to 24 s each on one H200.", "the whole cell's rough r²SCAN force constants, by finite differences, in our DFT code, 3 runs (169 atoms): 168 to 212 s each on one H200.", "single points in r²SCAN, HSE06, DD-PBE0, HISS, with the search for lower states, in our DFT code, 4 runs (169 atoms): 41 to 79 s each on one H100."]}